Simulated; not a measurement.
{"formula": "BaTe", "space_group": "Fm-3m", "property": "an insulator's quasiparticle gap, as photoemission measures it", "method": {"name": "G₀W₀, starting from the crystal as relaxed in r²SCAN+rVV10", "program": "dft", "settings": {"start": "PBE"}, "as_run": ["G₀W₀ from PBE, by the DFT code, on the structure that r²SCAN+rVV10 relaxed in the DFT code, with the screening's full dependence on frequency and without spin–orbit coupling or phonons."], "by_quantity": ["band gap, least direct gap: G₀W₀ from PBE"], "in_general": "One step of many-body perturbation theory corrects a starting functional's band edges for screened exchange and correlation. Excitons, phonons and spin–orbit coupling, which usually lower absorption edges, are left out. Started from r²SCAN it averaged 0.1 eV above 24 simple solids' measured gaps, and started from HSE06 0.3, scattering by 0.2. From r²SCAN, shallow filled d levels left gaps too narrow, by 1.4 eV in CuCl and 0.5 in ZnO, probably partly because our basis is incomplete. The DFT code calculates the quasiparticle levels. Our own scripts extrapolate them in plane waves and k-points, interpolate the corrections onto the crystal's denser bands, and for heavy atoms may estimate spin–orbit coupling from its effect in r²SCAN.", "caveats": ["One step of GW depends on its start. From PBE it usually leaves gaps too narrow, most with shallow filled d levels, or where it more than doubles PBE's gap."]}, "notes": ["G₀W₀ from PBE, by the DFT code, on the structure that r²SCAN+rVV10 relaxed in the DFT code, with the screening's full dependence on frequency and without spin–orbit coupling or phonons."], "values": {"band_gap_by_G₀W₀_from_PBE_in_eV": 2.85, "least_direct_gap_by_G₀W₀_from_PBE_in_eV": 3.25, "excess_of_the_least_direct_gap_over_the_band_gap_by_G₀W₀_from_PBE_in_eV": 0.41}, "structure": {"cell": {"a": 7.016}, "sites": [["Ba", "4a", 0, 0, 0], ["Te", "4b", 0.5, 0.5, 0.5]], "relaxed_in": "r²SCAN+rVV10", "starting_structure": "a measured one from the Crystallography Open Database"}, "notes_on_the_results": {"notes": ["Band gap by G₀W₀: 2.85 eV, indirect, from Γ to X. The least direct gap is 3.25 eV, at X.", "In PBE, G₀W₀'s two edge states lie 1.61 eV apart. With bare exact exchange in place of PBE's exchange and correlation they would lie 7.4 eV apart, so screening takes back 4.5 eV. The quasiparticles' weights Z are 0.76 at the top and 0.79 at the bottom.", "Convergence: 64 k-points, with the screening and the empty bands cut off at 100 eV, give an unconverged 2.57 eV. Extrapolating the mesh, from 27 and 64 points, changes that by +0.06 eV. Extrapolating the basis, by runs with harder PAW files and cutoffs of up to 400 eV on a coarser mesh, and by a remainder that is fitted to higher cutoffs in small cells, changes it by +0.22 eV. The numerical error is about ±0.07 eV, mostly from the basis.", "Spin–orbit coupling narrows r²SCAN's gap by 0.26 eV."], "on_the_method": {"caveats": ["The numerical error is about ±0.07 eV, mostly from the basis."], "uncertainty_of_the_calculation": {"band gap": "0.07 eV"}}}, "run_times": {"this_calculation": ["G₀W₀@PBE quasiparticle energies with their ground state, 6 runs (2 atoms): from 4 s (2×2×2 k-mesh, 209 bands, 100 eV screening cutoff) to 3.4 min (2×2×2 k-mesh, 1,581 bands, 400 eV screening cutoff) on 4 vCPUs, summing to 5.0 min.", "r²SCAN+rVV10 single point with band energies (2 atoms, 5×5×5 k-mesh, bands at 7 k-points): 2 s on 4 vCPUs (AMD EPYC).", "r²SCAN single point, 2 runs (2 atoms): 5 s (5×5×5 k-mesh) and 5 s (432 k-points) on 4 vCPUs (AMD EPYC).", "r²SCAN single point with band energies, 3 runs (2 atoms, 5×5×5 k-mesh): from 3 s (bands at 12 k-points) to 4 s (bands at 6 k-points) on 4 vCPUs (AMD EPYC), summing to 11 s.", "r²SCAN+SOC single point with band energies (2 atoms, 5×5×5 k-mesh, with a search for the band edges over many further k-points): 5 s on 4 vCPUs (AMD EPYC).", "Together these used 22 vCPU-minutes."]}}